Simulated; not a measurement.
{"formula": "C3H3KO3", "space_group": "P2_1/c", "property": "Seebeck coefficient against doping and temperature", "of": {"carriers": "electrons"}, "method": {"name": "Boltzmann equation at a constant relaxation time, on r²SCAN's bands with spin–orbit coupling and without rVV10", "program": "The DFT code and BoltzTraP2 26.3.1", "known_error": "In our only tests with gaps over 1 eV in r²SCAN, on three oxides and TiCoSb, whose gaps reach 2.2 eV, it fell short of all 14 measured coefficients, typically by a third. Our checks add no k-points between the lines that a note describes, so a value can occasionally be off by several times what they show, above all where many bands cross near an edge, as in a supercell."}, "notes": ["Each mass is that of one parabolic band with as many electrons and the same conductivity or Seebeck coefficient.", "While one sign of carrier conducts, the coefficient depends on how the relaxation time changes with energy, and not on its length. The second set of values has scattering in proportion to the density of states, which in doped crystals missed measurements by more, nearly always falling short, and sometimes had the wrong sign.", "The highest power factor is sought among the dopings of 10¹⁷ to 10²¹ per cm³ that give the coefficient the carriers' own sign, and leave the Fermi level within 0.5 eV of the gap.", "Doping only moves the Fermi level in the static crystal's bands, which is crude at 10²¹ per cm³. Phonon drag and polarons are left out, and whether the crystal can be so doped or so heated isn't calculated.", "The remaining notes are on the crystal's structure and ground state.", "The gap in r²SCAN+rVV10 is typically 20 to 30% too narrow, by our tests."], "caution": "Some of these results are doubtful; see the notes after them.", "values": {"net_doping_per_cm3": [1e+18, 1e+19, 1e+20, 1e+21], "seebeck_coefficient_microvolt_per_K": {"300 K": [-651, -452, -254, -73], "600 K": [-719, -520, -322, -135], "900 K": [-761, -562, -364, -172]}, "seebeck_coefficient_with_scattering_by_density_of_states_microvolt_per_K": {"300 K": [-640, -442, -243, -48], "600 K": [-688, -490, -291, -91], "900 K": [-722, -524, -325, -128]}, "seebeck_coefficient_by_axis_microvolt_per_K": {"best conducting": {"300 K": [-648, -450, -252, -67], "600 K": [-707, -509, -310, -117], "900 K": [-742, -544, -345, -190]}, "second": {"300 K": [-654, -456, -258, -80], "600 K": [-731, -533, -335, -152], "900 K": [-778, -579, -382, -149]}, "third": {"300 K": [null, null, null, null], "600 K": [null, null, null, null], "900 K": [null, null, null, null]}}, "conductivity_over_relaxation_time_1e18_per_ohm_m_s": {"300 K": [0.0068, 0.068, 0.67, 5.9], "600 K": [0.0058, 0.058, 0.57, 5.0], "900 K": [0.0048, 0.048, 0.47, 4.2]}, "conductivity_over_relaxation_time_by_axis_1e18_per_ohm_m_s": {"best conducting": {"300 K": [0.011, 0.11, 1.1, 9.5], "600 K": [0.0093, 0.093, 0.92, 7.7], "900 K": [0.0071, 0.071, 0.7, 6.5]}, "second": {"300 K": [0.0088, 0.087, 0.87, 7.9], "600 K": [0.0079, 0.079, 0.78, 7.3], "900 K": [0.007, 0.07, 0.69, 5.9]}, "third": {"300 K": [null, null, null, null], "600 K": [null, null, null, null], "900 K": [null, null, null, null]}}, "fermi_level_above_the_conduction_band_bottom_eV": {"300 K": [-0.15, -0.08, -0.02, 0.09], "600 K": [-0.33, -0.21, -0.09, 0.06], "900 K": [-0.54, -0.36, -0.18, 0.02]}, "conductivity_mass_in_electron_masses": {"300 K": [4.2, 4.2, 4.2, 4.8], "600 K": [4.9, 4.9, 4.9, 5.6], "900 K": [5.9, 5.9, 6.0, 6.7]}, "seebeck_mass_in_electron_masses": {"300 K": [3.4, 3.4, 3.3, 2.5], "600 K": [2.9, 2.9, 2.8, 2.6], "900 K": [2.6, 2.6, 2.6, 2.5]}, "highest_power_factor_over_relaxation_time_1e10_W_per_m_K2_s": {"300 K": 5.1, "600 K": 9.6, "900 K": 12}, "doping_at_that_power_factor_per_cm3": {"300 K": 3e+20, "600 K": 6e+20, "900 K": 9e+20}, "seebeck_coefficient_at_that_power_factor_microvolt_per_K": {"300 K": -173, "600 K": -170, "900 K": -181}, "gap_of_these_bands_eV": 2.83}, "structure": {"cell": {"a": 3.891, "b": 5.828, "c": 21.342, "beta": 95.84}, "sites": [["K", "4e", 0.1712, 0.1291, 0.1934], ["H", "4e", 0.2241, 0.709, 0.0012], ["H", "4e", 0.3224, 0.5789, 0.5617], ["H", "4e", 0.342, 0.2292, 0.9678], ["C", "4e", 0.3772, 0.5738, 0.093], ["C", "4e", 0.391, 0.7463, 0.5435], ["C", "4e", 0.4012, 0.114, 0.343], ["O", "4e", 0.2009, 0.0984, 0.5855], ["O", "4e", 0.3165, 0.1825, 0.8302], ["O", "4e", 0.3326, 0.5594, 0.8095]], "relaxed_in": "r²SCAN+rVV10", "starting_structure": "a measured one from the Crystallography Open Database"}, "ground_state": {"method": "r²SCAN+rVV10", "program": "dft", "energy_above_hull_meV_per_atom": 174, "magnetic_order": "none"}, "notes_on_the_results": {"notes": ["The bands have a gap of 2.83 eV, against a gap of 2.83 eV without spin–orbit coupling.", "The sums count the calculated bands' states within 1.2 eV of the band edges, with BoltzTraP2's limit on the Fermi function's argument (fd._FD_XMAX) set to 60. For the second set, our script finds the mean squared velocity at each energy in bins of 0.005 meV, on up to eight randomly shifted k-meshes.", "BoltzTraP2 interpolated the bands from 625 k-points that symmetry leaves distinct, and misses further points near the edges by about 1 meV. The crystal's lattice planes lie up to 21.2 Å apart, so each k-point near a band edge was put on a line of 16 across the zone, at right angles to those planes. As a check, the sums were repeated with lines of half as many, and with a Fourier series that is smoother from one line to the next, each time with other random shifts. That changes the given tables of Seebeck coefficients and conductivities by 3% or less, with a coefficient's size taken as at least 86 μV/K and at most 500. Any that it changes by over 5%, or doesn't give, is null, as is an axis's coefficient wherever its conductivity is. So is any mass or power factor that rests on one, or itself changes by over 10%, or whose best doping isn't settled.", "The values without an axis are for grains of all orientations side by side. In so low a symmetry the axes are the conductivity's principal ones, which are found anew at each doping and temperature. It can conduct under 5% as well along the third as it does at best, so the coefficient there is of little use.", "The remaining notes are on the crystal's structure and ground state.", "Its volume ends 6% smaller than in the measured structure from which it began. The calculation leaves out thermal and zero-point expansion."]}, "run_times": {"this_property": ["r²SCAN single point (40 atoms, 20 k-points): 14 s on 4 vCPUs (AMD EPYC).", "r²SCAN single point (40 atoms, 80 k-points): 12 s on 16 vCPUs (AMD EPYC).", "r²SCAN single point with band energies, 3 runs (40 atoms, 20 k-points): from 7 s (bands at 20 k-points) to 13 s (bands at 61 k-points) on 16 vCPUs (AMD EPYC), summing to 29 s.", "r²SCAN+SOC single point with band energies, 2 runs (40 atoms, 20 k-points): 30 s (bands at 27 k-points) and 68 s (bands at 74 k-points) on 16 vCPUs (Intel Xeon).", "r²SCAN+SOC single point with band energies, 3 runs (40 atoms, 20 k-points, bands at 190 k-points): 1.8 to 4.5 min each on 16 vCPUs (Intel Xeon), summing to 10 min.", "BoltzTraP2, band interpolation and Boltzmann transport, 3 runs (40 atoms, 12 bands): from 8 s (317 irreducible k-points) to 42 s (625 irreducible k-points) on 4 vCPUs (AMD EPYC), summing to 88 s.", "Together these used 3.4 vCPU-hours."]}}